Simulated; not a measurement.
{"formula": "HoCo2Si2", "space_group": "I4/mmm", "property": "orbital make-up of the electronic states", "method": {"name": "r²SCAN, with Löwdin's projections of the states", "program": "our DFT code", "known_error": "In our tests on 61 crystals, our DFT code and VASP agreed within 0.05 eV on a centre and 1 point on a share nine times in ten, but another choice of orbitals often changes a share by 10 to 60% of itself, and typically moves a centre by 0.1 eV, or by 0.3 for an early metal's d and 0.7 for a metal's p."}, "notes": ["Our DFT code projects the states on free atoms' orbitals, made orthogonal by Löwdin's method, and our own script averages over energy, so counts and shares are approximate.", "A shell's centre is the mean energy of the middle 80% of its filled states, over all its element's atoms, and its marks are the means around their 10% and 90% points. Its count includes its share of the bonds, so a formally empty shell has one too.", "Energies are from the Fermi level, and states are counted down to −12 eV, or −17 for Ho 5d and Si 3p. A shell may have gaps between its marks, so its centre is a mean and needn't be a level. Weight in a distant band can pull a mark far out, and the centre too.", "Densities of states are of both spins, and are converged to about 5%, except beside narrow peaks and in dips. Those at the Fermi level are averaged over about 0.1 eV, so beside a steep edge they take in its tail.", "The rest of the states lies in shells that aren't named, such as most elements' outer s, or in no orbital, as between the atoms. Most metals' empty p shells aren't projected on, so their neighbours' counts and shares take in part of that weight.", "The d shell of Ho is wide enough to take in part of the neighbours' states, so its weight in the filled states and at the Fermi level can be too high.", "The remaining notes are on the crystal's structure and ground state.", "Ho is calculated as trivalent, with its 4f electrons held in the core, so their moment and levels are left out. Its PAW file is pslibrary's, regenerated with an added f projector that was set by agreement with VASP."], "structure": {"cell": {"a": 3.836, "c": 9.68}, "sites": [["Ho", "2a", 0, 0, 0], ["Co", "4d", 0, 0.5, 0.25], ["Si", "4e", 0, 0, 0.3713]], "relaxed_in": "r²SCAN", "starting_structure": "a calculated one from the Materials Project"}, "values": {"filled_shells": {"Ho 5d": {"electrons_per_atom": 2.3, "centre_eV": -3.18, "lower_mark_eV": -8.5, "upper_mark_eV": -0.5}, "Co 3d": {"electrons_per_atom": 8.0, "centre_eV": -2.19, "lower_mark_eV": -4.0, "upper_mark_eV": -1.0}, "Si 3p": {"electrons_per_atom": 3.0, "centre_eV": -3.83, "lower_mark_eV": -6.6, "upper_mark_eV": -1.7}}, "states_at_the_fermi_level_per_eV_per_atom": 0.42, "mean_states_per_eV_per_atom_in_ranges_from_the_fermi_level": {"−1.5 to 0 eV": 0.75, "−0.3 to 0 eV": 0.35, "0 to 0.3 eV": 0.55, "0 to 1.5 eV": 0.54}, "shares_at_the_fermi_level_percent": {"Co 3d": 54, "Ho 5d": 21, "Si 3p": 16, "the rest": 9}, "states_at_the_fermi_level_per_eV_per_atom_of_its_element": {"Ho 5d": 0.44, "Co 3d": 0.56, "Si 3p": 0.17}}, "ground_state": {"method": "r²SCAN", "program": "our DFT code", "energy_above_hull_meV_per_atom": 0, "magnetic_order_without_4f_moments": "none"}, "notes_on_the_results": {"notes": ["Within 1.5 eV of the Fermi level the density of states, per eV and atom and averaged over about 0.1 eV, is highest (1.69) at the lower end of that range. Within 1.5 eV of the Fermi level it is lowest (0.25) at the upper end of that range."]}, "run_times": {"this_property": ["Our DFT code, r²SCAN single point with density of states (5 atoms, 10×10×10 k-mesh, 18×18×18 k-mesh for the density of states): 22 s on 4 vCPUs (AMD EPYC)."]}}